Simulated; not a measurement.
{"formula": "MnTiTe4", "space_group": "P2/m", "property": "band gap", "method": {"name": "HSE06, without phonons or spin–orbit coupling", "program": "dft", "known_error": "In our tests HSE06 left no gap in two magnets that are measured to have one of about 1 eV or more."}, "notes": ["The calculation keeps the crystal's symmetry, so it could miss a gap that needs orbitals or charges to order, or atoms to pair.", "The remaining notes are on the crystal's structure and ground state.", "r²SCAN+rVV10 can give a metal moments that are too large, or that the real one lacks, and can choose the wrong order."], "caution": "The crystal's structure or ground state is in some doubt; see the notes after the results.", "values": {"band_gap_eV": 0.0}, "structure": {"cell": {"a": 6.62, "b": 3.855, "c": 6.389, "beta": 90.58}, "sites": [["Mn", "1a", 0, 0, 0], ["Ti", "1e", 0.5, 0.5, 0], ["Te", "2m", 0.3295, 0, 0.7421], ["Te", "2n", 0.1661, 0.5, 0.2483]], "relaxed_in": "r²SCAN+rVV10", "starting_structure": "a calculated one from the Alexandria database"}, "ground_state": {"method": "r²SCAN+rVV10", "program": "dft", "energy_above_hull_meV_per_atom": 27, "band_gap_eV": 0.0, "band_gap_with_spin_orbit_eV": 0.0, "magnetic_order": "ferromagnetic"}, "notes_on_the_results": {"notes": ["Neither spin has a gap at the Fermi level in HSE06.", "The remaining notes are on the crystal's structure and ground state.", "Another structure of this formula, one built by analogy with a form of TiTaTe₄, in space group P-3m1, lies 14 meV per atom below the crystal."]}, "run_times": {"this_property": ["HSE06 single point with band energies, 2 runs (6 atoms, 105 k-points, bands at 9 k-points, spin-polarised): 52 s to 2.3 min each on 16 vCPUs (Intel Xeon).", "PBEsol+U single point, 2 runs (6 atoms, 18 k-points, spin-polarised): 9 to 10 s each on 4 vCPUs (Intel Xeon).", "PBEsol+U search for the lowest filling of the orbitals (6 atoms, 18 k-points, spin-polarised, light settings): 95 s on 4 vCPUs (Intel Xeon).", "Together these used 59 vCPU-minutes."]}}